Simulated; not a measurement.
{"series": "One layer on ZrS₂, antiparallel, on a common lattice", "what_changes": "the upper layer", "about": "These values are gathered from the members' own records, and the series may have further members that aren't given here. A pair of members is compared in the methods that have both. The methods disagree on it if two put it in opposite orders, each by more than any stated margin, and it's otherwise too close to tell if one is within that margin. Signs are counted likewise. A percentage is null where the mean size is within the margin. Agreement between methods doesn't show that they're right.", "quantities": [{"quantity": "the size of the change in the potential's step between the two hollow stackings, in mV", "methods_and_checks": ["Plane-wave PAW DFT in VASP, for free-standing layers with static nuclei, each in its method's own structure. Any values in HSE06 or the RPA are instead single points on the r²SCAN+rVV10 structures. Each layer's type of structure is assumed, and it may never have been made in that form. r²SCAN+rVV10's steps are 10% off measured ones in bilayers and 20% in thicker stacks, for BN and dichalcogenides. It puts MoS₂'s above those of WS₂, MoSe₂ and WSe₂, where the one study of all four puts it lowest. Barriers, binding energies and gaps weren't checked against measurements, and the one wall's width that was is 51% too large. "], "members": [{"member": "CdI₂-type ZnBr₂", "r²SCAN+rVV10": 29.5, "LDA": 76.8, "HSE06-D3(BJ)": 20.9}, {"member": "GaSe-type AlSe", "r²SCAN+rVV10": 41.1, "LDA": 87.7, "HSE06-D3(BJ)": 27.0}, {"member": "GaSe-type GaInS₂ (S–Ga–In–S from the bottom)", "r²SCAN+rVV10": 33.5, "LDA": 75.4, "HSE06-D3(BJ)": 19.0}, {"member": "GaSe-type GaInS₂ (S–In–Ga–S from the bottom)", "r²SCAN+rVV10": 23.0, "LDA": 64.5, "HSE06-D3(BJ)": 13.5}, {"member": "GaSe-type Ga₂SSe (Se–Ga–Ga–S from the bottom)", "r²SCAN+rVV10": 66.5, "LDA": 117.8, "HSE06-D3(BJ)": 53.1}, {"member": "GaSe-type Ga₂SSe (S–Ga–Ga–Se from the bottom)", "r²SCAN+rVV10": 39.7, "LDA": 86.7, "HSE06-D3(BJ)": 25.0}, {"member": "H-WTe₂", "note": "In r²SCAN+rVV10, rev-vdW-DF2, rev-vdW-DF2 with spin–orbit coupling, optB86b-vdW and LDA a gap is under 0.15 eV, or closed. So small a gap is rough, since the k-mesh and the smearing can move it by a few hundredths of an eV or more. In rev-vdW-DF2, optB86b-vdW and LDA at least one stacking is a semimetal, so the barriers, and any energies from the usual k-points, are rough. Its own record lists a doubt."}, {"member": "HfSSe (Se–Hf–S from the bottom)", "r²SCAN+rVV10": 97.5, "LDA": 187.2, "HSE06-D3(BJ)": 79.1}, {"member": "HfSSe (S–Hf–Se from the bottom)", "r²SCAN+rVV10": 44.6, "LDA": 108.0, "HSE06-D3(BJ)": 28.3}, {"member": "HfS₂", "r²SCAN+rVV10": 64.4, "LDA": 139.8, "HSE06-D3(BJ)": 46.7}, {"member": "MgCl₂", "r²SCAN+rVV10": 6.5, "LDA": 34.1, "HSE06-D3(BJ)": 0.1}, {"member": "PtSSe (Se–Pt–S from the bottom)", "note": "In rev-vdW-DF2 with spin–orbit coupling a gap is under 0.15 eV, or closed. So small a gap is rough, since the k-mesh and the smearing can move it by a few hundredths of an eV or more. Its own record lists a doubt.", "r²SCAN+rVV10": 106.1, "LDA": 153.3, "HSE06-D3(BJ)": 96.7}, {"member": "PtSSe (S–Pt–Se from the bottom)", "r²SCAN+rVV10": 116.6, "LDA": 189.6, "HSE06-D3(BJ)": 99.4}, {"member": "PtSe₂", "note": "In rev-vdW-DF2 with spin–orbit coupling a gap is under 0.15 eV, or closed. So small a gap is rough, since the k-mesh and the smearing can move it by a few hundredths of an eV or more. Its own record lists a doubt.", "r²SCAN+rVV10": 94.0, "LDA": 139.4, "HSE06-D3(BJ)": 84.6}, {"member": "SnSSe (Se–Sn–S from the bottom)", "r²SCAN+rVV10": 49.3, "LDA": 87.4, "HSE06-D3(BJ)": 36.6}, {"member": "SnSSe (S–Sn–Se from the bottom)", "r²SCAN+rVV10": 49.1, "LDA": 93.9, "HSE06-D3(BJ)": 32.3}, {"member": "SnS₂", "r²SCAN+rVV10": 57.7, "LDA": 109.7, "HSE06-D3(BJ)": 41.5}, {"member": "ZrSSe (Se–Zr–S from the bottom)", "r²SCAN+rVV10": 96.4, "LDA": 188.2, "HSE06-D3(BJ)": 78.0}, {"member": "ZrSSe (S–Zr–Se from the bottom)", "r²SCAN+rVV10": 38.5, "LDA": 101.2, "HSE06-D3(BJ)": 22.0}]}, {"quantity": "the barrier to sliding out of the lower hollow, in meV per cell"}, {"quantity": "the binding energy, in meV/Å²"}, {"quantity": "the spacing in the lower hollow, in Å", "methods_and_checks": ["Plane-wave PAW DFT in VASP, for free-standing layers with static nuclei, each in its method's own structure. Any values in HSE06 or the RPA are instead single points on the r²SCAN+rVV10 structures. Each layer's type of structure is assumed, and it may never have been made in that form. r²SCAN+rVV10's steps are 10% off measured ones in bilayers and 20% in thicker stacks, for BN and dichalcogenides. It puts MoS₂'s above those of WS₂, MoSe₂ and WSe₂, where the one study of all four puts it lowest. Barriers, binding energies and gaps weren't checked against measurements, and the one wall's width that was is 51% too large. "], "members": [{"member": "CdI₂-type ZnBr₂", "r²SCAN+rVV10": 3.149, "LDA": 2.958}, {"member": "GaSe-type AlSe", "r²SCAN+rVV10": 3.171, "LDA": 2.951}, {"member": "GaSe-type GaInS₂ (S–Ga–In–S from the bottom)", "r²SCAN+rVV10": 3.086, "LDA": 2.876}, {"member": "GaSe-type GaInS₂ (S–In–Ga–S from the bottom)", "r²SCAN+rVV10": 3.042, "LDA": 2.828}, {"member": "GaSe-type Ga₂SSe (Se–Ga–Ga–S from the bottom)", "r²SCAN+rVV10": 3.144, "LDA": 2.919}, {"member": "GaSe-type Ga₂SSe (S–Ga–Ga–Se from the bottom)", "r²SCAN+rVV10": 3.089, "LDA": 2.882}, {"member": "H-WTe₂", "note": "In r²SCAN+rVV10, rev-vdW-DF2, rev-vdW-DF2 with spin–orbit coupling, optB86b-vdW and LDA a gap is under 0.15 eV, or closed. So small a gap is rough, since the k-mesh and the smearing can move it by a few hundredths of an eV or more. In rev-vdW-DF2, optB86b-vdW and LDA at least one stacking is a semimetal, so the barriers, and any energies from the usual k-points, are rough. Its own record lists a doubt.", "r²SCAN+rVV10": 3.233, "LDA": 2.958}, {"member": "HfSSe (Se–Hf–S from the bottom)", "r²SCAN+rVV10": 3.126, "LDA": 2.903}, {"member": "HfSSe (S–Hf–Se from the bottom)", "r²SCAN+rVV10": 3.076, "LDA": 2.872}, {"member": "HfS₂", "r²SCAN+rVV10": 3.074, "LDA": 2.861}, {"member": "MgCl₂", "r²SCAN+rVV10": 3.089, "LDA": 2.912}, {"member": "PtSSe (Se–Pt–S from the bottom)", "note": "In rev-vdW-DF2 with spin–orbit coupling a gap is under 0.15 eV, or closed. So small a gap is rough, since the k-mesh and the smearing can move it by a few hundredths of an eV or more. Its own record lists a doubt.", "r²SCAN+rVV10": 3.084, "LDA": 2.852}, {"member": "PtSSe (S–Pt–Se from the bottom)", "r²SCAN+rVV10": 2.984, "LDA": 2.776}, {"member": "PtSe₂", "note": "In rev-vdW-DF2 with spin–orbit coupling a gap is under 0.15 eV, or closed. So small a gap is rough, since the k-mesh and the smearing can move it by a few hundredths of an eV or more. Its own record lists a doubt.", "r²SCAN+rVV10": 3.071, "LDA": 2.847}, {"member": "SnSSe (Se–Sn–S from the bottom)", "r²SCAN+rVV10": 3.088, "LDA": 2.822}, {"member": "SnSSe (S–Sn–Se from the bottom)", "r²SCAN+rVV10": 3.026, "LDA": 2.774}, {"member": "SnS₂", "r²SCAN+rVV10": 3.03, "LDA": 2.774}, {"member": "ZrSSe (Se–Zr–S from the bottom)", "r²SCAN+rVV10": 3.118, "LDA": 2.891}, {"member": "ZrSSe (S–Zr–Se from the bottom)", "r²SCAN+rVV10": 3.067, "LDA": 2.854}], "agreement": {"margin": 0.005, "all methods": {"on_each_member's_sign": {"agree": 19, "disagree": 0}, "on_each_pair's_order": {"agree": 139, "disagree": 10, "too_close_to_tell": 22}}, "LDA against r²SCAN+rVV10": {"on_each_member's_sign": {"agree": 19, "disagree": 0}, "on_each_pair's_order": {"agree": 139, "disagree": 10, "too_close_to_tell": 22}, "mean_difference": -0.223, "mean_absolute_difference_as_percent_of_the_mean_size": 7.2, "mean_absolute_difference_in_changes_between_members_as_percent_of_their_mean_size": 43.9}}}, {"quantity": "the gap in the hollow that is lower in r²SCAN+rVV10, in eV", "methods_and_checks": ["Plane-wave PAW DFT in VASP, for free-standing layers with static nuclei, each in its method's own structure. Any values in HSE06 or the RPA are instead single points on the r²SCAN+rVV10 structures. Each layer's type of structure is assumed, and it may never have been made in that form. r²SCAN+rVV10's steps are 10% off measured ones in bilayers and 20% in thicker stacks, for BN and dichalcogenides. It puts MoS₂'s above those of WS₂, MoSe₂ and WSe₂, where the one study of all four puts it lowest. Barriers, binding energies and gaps weren't checked against measurements, and the one wall's width that was is 51% too large. "], "members": [{"member": "CdI₂-type ZnBr₂", "r²SCAN+rVV10": 1.589, "LDA": 1.013, "HSE06": 2.086}, {"member": "GaSe-type AlSe", "r²SCAN+rVV10": 0.873, "LDA": 0.627, "HSE06": 1.315}, {"member": "GaSe-type GaInS₂ (S–Ga–In–S from the bottom)", "r²SCAN+rVV10": 1.088, "LDA": 0.74, "HSE06": 1.552}, {"member": "GaSe-type GaInS₂ (S–In–Ga–S from the bottom)", "r²SCAN+rVV10": 1.412, "LDA": 0.978, "HSE06": 1.903}, {"member": "GaSe-type Ga₂SSe (Se–Ga–Ga–S from the bottom)", "r²SCAN+rVV10": 0.821, "LDA": 0.508, "HSE06": 1.261}, {"member": "GaSe-type Ga₂SSe (S–Ga–Ga–Se from the bottom)", "r²SCAN+rVV10": 0.985, "LDA": 0.647, "HSE06": 1.437}, {"member": "H-WTe₂", "note": "In r²SCAN+rVV10, rev-vdW-DF2, rev-vdW-DF2 with spin–orbit coupling, optB86b-vdW and LDA a gap is under 0.15 eV, or closed. So small a gap is rough, since the k-mesh and the smearing can move it by a few hundredths of an eV or more. In rev-vdW-DF2, optB86b-vdW and LDA at least one stacking is a semimetal, so the barriers, and any energies from the usual k-points, are rough. Its own record lists a doubt.", "r²SCAN+rVV10": -0.057, "LDA": -0.094}, {"member": "HfSSe (Se–Hf–S from the bottom)", "r²SCAN+rVV10": 0.93, "LDA": 0.372, "HSE06": 1.324}, {"member": "HfSSe (S–Hf–Se from the bottom)", "r²SCAN+rVV10": 0.856, "LDA": 0.299, "HSE06": 1.259}, {"member": "HfS₂", "r²SCAN+rVV10": 1.435, "LDA": 0.853, "HSE06": 1.916}, {"member": "MgCl₂", "r²SCAN+rVV10": 1.455, "LDA": 0.886, "HSE06": 1.942}, {"member": "PtSSe (Se–Pt–S from the bottom)", "note": "In rev-vdW-DF2 with spin–orbit coupling a gap is under 0.15 eV, or closed. So small a gap is rough, since the k-mesh and the smearing can move it by a few hundredths of an eV or more. Its own record lists a doubt.", "r²SCAN+rVV10": 0.624, "LDA": 0.315, "HSE06": 1.044}, {"member": "PtSSe (S–Pt–Se from the bottom)", "r²SCAN+rVV10": 1.042, "LDA": 0.569, "HSE06": 1.539}, {"member": "PtSe₂", "note": "In rev-vdW-DF2 with spin–orbit coupling a gap is under 0.15 eV, or closed. So small a gap is rough, since the k-mesh and the smearing can move it by a few hundredths of an eV or more. Its own record lists a doubt.", "r²SCAN+rVV10": 0.674, "LDA": 0.293, "HSE06": 0.97}, {"member": "SnSSe (Se–Sn–S from the bottom)", "r²SCAN+rVV10": 1.098, "LDA": 0.609, "HSE06": 1.482}, {"member": "SnSSe (S–Sn–Se from the bottom)", "r²SCAN+rVV10": 1.232, "LDA": 0.742, "HSE06": 1.651}, {"member": "SnS₂", "r²SCAN+rVV10": 1.498, "LDA": 0.973, "HSE06": 1.986}, {"member": "ZrSSe (Se–Zr–S from the bottom)", "r²SCAN+rVV10": 0.968, "LDA": 0.389, "HSE06": 1.366}, {"member": "ZrSSe (S–Zr–Se from the bottom)", "r²SCAN+rVV10": 0.883, "LDA": 0.274, "HSE06": 1.305}]}]}